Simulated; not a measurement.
{"formula": "Ba2Ga2O5", "space_group": "Imma", "property": "spin–orbit splittings at the band edges", "method": {"name": "r²SCAN with spin–orbit coupling", "program": "dft", "known_error": "In our tests on 11 semiconductors with no atom heavier than tellurium, r²SCAN's split-off energies were typically 5% under the measured ones (in Carrier and Wei, arXiv:cond-mat/0403409), while its gaps are usually too narrow, and its spin splittings have had only one test against measurement (Sakano et al., arXiv:1205.3005)."}, "notes": ["The bands, and so the gap, were made self-consistent with spin–orbit coupling, with no atom moved.", "The crystal has an inversion, which with time reversal keeps every level twofold, so no band's spins are split.", "Coordinates of k are in the reciprocal axes of the conventional cell.", "The remaining notes are on the crystal's structure and ground state.", "The gap in r²SCAN is typically 20 to 30% too narrow, by our tests."], "caution": "The crystal's structure or ground state is in some doubt; see the notes after the results.", "structure": {"cell": {"a": 5.769, "b": 15.347, "c": 5.87}, "sites": [["Ba", "8h", 0, 0.1176, 0.5007], ["Ga", "4a", 0, 0, 0], ["Ga", "4e", 0, 0.25, 0.0579], ["O", "4c", 0.25, 0.25, 0.25], ["O", "8g", 0.25, 0.0073, 0.25], ["O", "8h", 0, 0.1392, 0.9424]], "relaxed_in": "r²SCAN", "starting_structure": "a guess, made by putting other elements into another crystal's structure, and relaxing or resizing it with learned potentials"}, "values": {"r²SCAN_gap_without_the_coupling_eV": 1.78, "r²SCAN_gap_with_the_coupling_eV": 1.78, "valence_top_at": "zone-boundary point k = (0, 1, 0)", "conduction_bottom_at": "Γ", "valence_spin_splitting_meV": 0, "valence_spin_splitting_coefficient_α_eV_Å": 0, "conduction_spin_splitting_meV": 0, "conduction_spin_splitting_coefficient_α_eV_Å": 0}, "ground_state": {"method": "r²SCAN", "program": "dft", "energy_above_hull_meV_per_atom": 100, "magnetic_order": "none"}, "notes_on_the_results": {"notes": ["Without the coupling, neither edge is a threefold level that lies clear of the other bands, so no split-off energy is given.", "The remaining notes are on the crystal's structure and ground state.", "Learned potentials relaxed some other structures of this formula and put them higher, and DFT didn't calculate them, so one may still be lower."]}, "run_times": {"this_property": ["r²SCAN+SOC single point with band energies (18 atoms, 32 k-points, with a search for the band edges over many further k-points): 18 s on 16 vCPUs (AMD EPYC)."]}}